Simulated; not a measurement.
{"formula": "Hf2Zr6Co3Au", "space_group": "C222", "property": "orbital make-up of the electronic states", "method": {"name": "r²SCAN, with Löwdin's projections of the states", "program": "our DFT code", "known_error": "In our tests on 61 crystals, our DFT code and VASP agreed within 0.05 eV on a centre and 1 point on a share nine times in ten, but another choice of orbitals often changes a share by 10 to 60% of itself, and typically moves a centre by 0.1 eV, or by 0.3 for an early metal's d and 0.7 for a metal's p."}, "notes": ["Our DFT code projects the states on free atoms' orbitals, made orthogonal by Löwdin's method, and our own script averages over energy, so counts and shares are approximate.", "A shell's centre is the mean energy of the middle 80% of its filled states, over all its element's atoms, and its marks are the means around their 10% and 90% points. Its count includes its share of the bonds, so a formally empty shell has one too.", "Energies are from the Fermi level, and states are counted down to −12 eV, or −17 for Hf 5d and Zr 4d. A shell may have gaps between its marks, so its centre is a mean and needn't be a level. Weight in a distant band can pull a mark far out, and the centre too.", "Densities of states are of both spins, and are converged to about 5%, except beside narrow peaks and in dips. Those at the Fermi level are averaged over about 0.1 eV, so beside a steep edge they take in its tail.", "The rest of the states lies in shells that aren't named, such as most elements' outer s, or in no orbital, as between the atoms. Most metals' empty p shells aren't projected on, so their neighbours' counts and shares take in part of that weight.", "These states are calculated without spin–orbit coupling, which would split Au 5d and Hf 5d.", "The remaining notes are on the crystal's structure and ground state.", "r²SCAN puts the magnetic metals Cr, Fe and Co too low in energy beside many of their compounds, so one that has been made can seem unstable, most of all where that element is among its competing phases.", "r²SCAN can give a metal moments that are too large, or that the real one lacks, and can choose the wrong order."], "caution": "The crystal's structure or ground state is in some doubt; see the notes after the results.", "values": {"filled_shells": {"Hf 5d": {"electrons_per_atom": 3.0, "centre_eV": -1.74, "lower_mark_eV": -3.5, "upper_mark_eV": -0.3}, "Zr 4d": {"electrons_per_atom": 3.1, "centre_eV": -1.58, "lower_mark_eV": -4.1, "upper_mark_eV": -0.3}, "Co 3d": {"electrons_per_atom": 7.9, "centre_eV": -2.01, "lower_mark_eV": -3.1, "upper_mark_eV": -0.9}, "Au 5d": {"electrons_per_atom": 9.4, "centre_eV": -5.96, "lower_mark_eV": -6.2, "upper_mark_eV": -5.1}}, "states_at_the_fermi_level_per_eV_per_atom": 1.03, "mean_states_per_eV_per_atom_in_ranges_from_the_fermi_level": {"−1.5 to 0 eV": 1.24, "−0.3 to 0 eV": 1.06, "0 to 0.3 eV": 0.96, "0 to 1.5 eV": 1.02}, "shares_at_the_fermi_level_percent": {"Zr 4d": 53, "Co 3d": 17, "Hf 5d": 15, "Au 5d": 1, "the rest": 14}, "states_at_the_fermi_level_per_eV_per_atom_of_its_element": {"Hf 5d": 0.94, "Zr 4d": 1.09, "Co 3d": 0.69, "Au 5d": 0.11}}, "structure": {"cell": {"a": 5.478, "b": 8.999, "c": 9.283}, "sites": [["Hf", "4k", 0.25, 0.25, 0.9224], ["Zr", "4k", 0.25, 0.25, 0.5935], ["Zr", "8l", 0.2445, 0.4201, 0.2338], ["Co", "2a", 0, 0, 0], ["Co", "2b", 0, 0.5, 0], ["Co", "2c", 0.5, 0, 0.5], ["Au", "2d", 0, 0, 0.5]], "relaxed_in": "r²SCAN", "starting_structure": "a calculated one, made by putting other elements into a structure from the Materials Project or the Crystallography Open Database and relaxing it with the learned potential PET-OMat"}, "ground_state": {"method": "r²SCAN", "program": "our DFT code", "energy_above_hull_meV_per_atom": 97, "magnetic_order": "antiferromagnetic", "kind_of_order_is_decided_in_this_method": false}, "notes_on_the_results": {"notes": ["Within 1.5 eV of the Fermi level the density of states, per eV and atom and averaged over about 0.1 eV, is highest (1.58) at −1.40 eV. Within 1.5 eV of the Fermi level it is lowest (0.80) at +1.35 eV.", "The remaining notes are on the crystal's structure and ground state.", "The magnetic order is undecided, since the lowest states are too close to rank with confidence."]}, "run_times": {"this_property": ["Our DFT code, r²SCAN single point with density of states (24 atoms, 112 k-points, 672-point k-mesh for the density of states, spin-polarised): 8.7 min on 16 vCPUs (AMD EPYC)."]}}